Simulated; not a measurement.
{"material": "amorphous Si₀.₉La₀.₁O₁.₄₂N₀.₃₅ on 4H-SiC", "family": "amorphous insulators on GaN and silicon carbide", "design": {"channel": "4H-SiC", "host": "Si", "guest": "La", "share": 0.1, "nitrogen": 0.2}, "what": "one cell of amorphous Si₀.₉La₀.₁O₁.₄₂N₀.₃₅", "formula": "La4N14O57Si36", "method": "Quenched from the melt with the learned potential PET-MAD, which also gave the vibrations, and relaxed with its cell in r²SCAN (our DFT code). The gap with vibrations is from one snapshot, so its difference from the gap at rest is noisy. A gap is at Γ. It passes over one filled level for every 20 anions, and up to as many empty ones that are spread over fewer than ten atoms. The optical permittivity is from r²SCAN in VASP.", "check_against_measurements": {"summary": "Barriers for holes were compared with 18 photoemission values from three groups, mostly of simple oxides on GaN. A change of insulator within one group's values was 0.63 eV off, against 1.03 eV for predicting no change, but among the metal oxides alone it was hardly better than predicting no change. Barriers for electrons failed the same check (1.6 eV off, no better than no change), and oxynitrides, the interface's own dipole and the other properties are unchecked.", "properties": {"barrier for holes": {"bar": "missed, with an error in a change of 0.63 eV, where 0.5 was allowed and predicting no change gives 1.03", "least_change_taken_as_resolved": "0.65 eV"}}, "failed": {"barrier for electrons": "an error in a change of 1.63 eV, against a bar of 0.50 and 1.60 for predicting no change"}}, "known_limit": "Against 12 measured cases on GaN and SiC, ten of this method's conduction edges were within about 0.8 eV, as often high as low. MgO's was about 3 eV too low, and that of an oxide of Al and Ti 1.5 eV too high. So a change in the barrier for electrons between insulators was no better than predicting none.", "caveats": ["By our own rule, a cell is partly crystallised if its cations' strongest Bragg peak is over half a perfect crystal's. Glassy ones have 0.15 to 0.4 of it, and some lie between.", "The hybrid's gaps of these glasses can miss those of real films by about 2 eV either way. Silica's is 9.9 eV against a measured 8.9 (Afanas'ev and Stesmans, 2000), and MgO's barriers on GaN are 2.3 eV for holes and 0.1 for electrons, against a measured 1.2 and 2.8 (Supardan and colleagues, 2019)."], "quench_ps": 13.8, "partly_crystallised": false, "density_g_cm3": 2.819, "optical_permittivity_zz": 2.611, "gap_ev": {"r2scan": 3.905, "hse06": 5.234, "dielectric_dependent_pbe0": 7.225, "dielectric_dependent_pbe0_with_vibrations": 6.86}, "cations": {"La": {"anions_around": 5.25, "median_bond_angstrom": 2.564}, "Si": {"anions_around": 4.0, "median_bond_angstrom": 1.64}}, "largest_force_left_ev_angstrom": 0.057, "structure_from_learned_potential": {"lattice_angstrom": [[11.65, 0.0, 0.0], [0.0, 11.65, 0.0], [0.0, 0.0, 11.65]], "sites_fractional": [["Si", 0.7401, 0.821, 0.5401], ["O", 0.3068, 0.0981, 0.1085], ["O", 0.984, 0.4265, 0.7621], ["Si", 0.6764, 0.9089, 0.137], ["Si", 0.3641, 0.0631, 0.6541], ["Si", 0.0716, 0.6805, 0.5594], ["O", 0.5341, 0.5358, 0.1019], ["Si", 0.9641, 0.8859, 0.8747], ["Si", 0.0352, 0.6415, 0.3066], ["O", 0.2082, 0.2566, 0.2157], ["Si", 0.8155, 0.5264, 0.2369], ["O", 0.2253, 0.7063, 0.9457], ["O", 0.4536, 0.6197, 0.8663], ["Si", 0.9472, 0.1819, 0.2347], ["Si", 0.6488, 0.4158, 0.3821], ["Si", 0.6965, 0.553, 0.5916], ["O", 0.7844, 0.0937, 0.6703], ["O", 0.4396, 0.962, 0.3809], ["Si", 0.3361, 0.6414, 0.5412], ["O", 0.3451, 0.5119, 0.2033], ["O", 0.595, 0.8472, 0.0357], ["O", 0.2068, 0.6711, 0.581], ["N", 0.605, 0.8815, 0.5185], ["Si", 0.7077, 0.4708, 0.8094], ["O", 0.3293, 0.5729, 0.4207], ["O", 0.1054, 0.1449, 0.9024], ["La", 0.7161, 0.2592, 0.9898], ["O", 0.8836, 0.9985, 0.8478], ["O", 0.9558, 0.5476, 0.2395], ["N", 0.4688, 0.0226, 0.9584], ["O", 0.9489, 0.2358, 0.6705], ["O", 0.1855, 0.4207, 0.3604], ["N", 0.6176, 0.5366, 0.7146], ["O", 0.3975, 0.9295, 0.6399], ["Si", 0.2217, 0.0957, 0.8461], ["Si", 0.4666, 0.435, 0.1849], ["O", 0.4093, 0.754, 0.5093], ["O", 0.0354, 0.8123, 0.5369], ["N", 0.0556, 0.8735, 0.9878], ["O", 0.3983, 0.5743, 0.6447], ["Si", 0.1346, 0.2985, 0.3242], ["O", 0.8369, 0.1811, 0.4713], ["O", 0.0333, 0.8817, 0.7488], ["N", 0.288, 0.8681, 0.0894], ["Si", 0.4973, 0.6178, 0.7361], ["Si", 0.0354, 0.2319, 0.9846], ["O", 0.0128, 0.7714, 0.2729], ["O", 0.5553, 0.2298, 0.9078], ["Si", 0.5787, 0.9436, 0.3864], ["O", 0.0924, 0.352, 0.0156], ["La", 0.4262, 0.7064, 0.0276], ["O", 0.7629, 0.6573, 0.2613], ["O", 0.8632, 0.7891, 0.8883], ["La", 0.0896, 0.9197, 0.1827], ["N", 0.6553, 0.9614, 0.8206], ["O", 0.827, 0.502, 0.6071], ["Si", 0.4867, 0.8334, 0.595], ["N", 0.7605, 0.3396, 0.7891], ["O", 0.947, 0.6182, 0.006], ["N", 0.2542, 0.9661, 0.9022], ["O", 0.8056, 0.8284, 0.4132], ["N", 0.9991, 0.0382, 0.5515], ["O", 0.206, 0.0106, 0.3993], ["Si", 0.7362, 0.1726, 0.3763], ["N", 0.8278, 0.8819, 0.6422], ["O", 0.3606, 0.1185, 0.5273], ["O", 0.6554, 0.061, 0.3789], ["O", 0.5436, 0.45, 0.3], ["O", 0.1644, 0.6122, 0.2516], ["Si", 0.7766, 0.9797, 0.7533], ["Si", 0.9129, 0.537, 0.7132], ["Si", 0.6675, 0.5286, 0.0488], ["Si", 0.4565, 0.1455, 0.8702], ["N", 0.4367, 0.3055, 0.1409], ["O", 0.9206, 0.2539, 0.9063], ["Si", 0.3435, 0.0611, 0.4035], ["Si", 0.7597, 0.7928, 0.2868], ["O", 0.0093, 0.0757, 0.3111], ["Si", 0.6021, 0.966, 0.948], ["O", 0.6228, 0.4812, 0.4999], ["Si", 0.8376, 0.6612, 0.9325], ["O", 0.7155, 0.6538, 0.0063], ["O", 0.6498, 0.2779, 0.39], ["O", 0.3726, 0.1575, 0.3115], ["Si", 0.3403, 0.2118, 0.1859], ["Si", 0.8901, 0.1381, 0.5928], ["O", 0.1281, 0.2147, 0.4375], ["Si", 0.9752, 0.9041, 0.6216], ["O", 0.0051, 0.6308, 0.6703], ["N", 0.6252, 0.8636, 0.27], ["O", 0.4611, 0.122, 0.7322], ["O", 0.983, 0.1602, 0.1003], ["O", 0.6401, 0.456, 0.9325], ["O", 0.5261, 0.7515, 0.6998], ["O", 0.3224, 0.1846, 0.8888], ["Si", 0.1974, 0.8438, 0.965], ["O", 0.6816, 0.0284, 0.0616], ["O", 0.8073, 0.8621, 0.1699], ["O", 0.8091, 0.1757, 0.2528], ["Si", 0.3398, 0.9916, 0.0231], ["Si", 0.8996, 0.3125, 0.7768], ["La", 0.109, 0.5438, 0.0308], ["O", 0.0015, 0.3011, 0.2793], ["O", 0.7786, 0.455, 0.3501], ["O", 0.0373, 0.6128, 0.4422], ["Si", 0.0859, 0.081, 0.4374], ["O", 0.7158, 0.6852, 0.5561], ["N", 0.7619, 0.4546, 0.1244], ["N", 0.8193, 0.5723, 0.8196], ["O", 0.235, 0.0853, 0.7069], ["Si", 0.2598, 0.5277, 0.3129]]}, "structure_after_r2scan": {"lattice_angstrom": [[11.388, -0.223, 0.219], [-0.223, 11.949, 0.095], [0.219, 0.095, 11.588]], "sites_fractional": [["Si", 0.7412, 0.8171, 0.5395], ["O", 0.302, 0.1047, 0.1088], ["O", 0.9824, 0.4291, 0.7479], ["Si", 0.6821, 0.9043, 0.139], ["Si", 0.371, 0.0547, 0.6521], ["Si", 0.0681, 0.6884, 0.555], ["O", 0.5323, 0.5426, 0.1114], ["Si", 0.9655, 0.8864, 0.8679], ["Si", 0.0375, 0.6424, 0.305], ["O", 0.2229, 0.2658, 0.2251], ["Si", 0.8143, 0.5298, 0.2363], ["O", 0.2238, 0.7156, 0.9493], ["O", 0.4448, 0.6154, 0.8759], ["Si", 0.9494, 0.1856, 0.2332], ["Si", 0.6443, 0.4112, 0.3879], ["Si", 0.6899, 0.5534, 0.5913], ["O", 0.778, 0.0825, 0.6688], ["O", 0.4399, 0.956, 0.3781], ["Si", 0.3359, 0.639, 0.543], ["O", 0.3413, 0.4981, 0.2088], ["O", 0.5899, 0.8465, 0.0454], ["O", 0.2041, 0.6733, 0.575], ["N", 0.6078, 0.8802, 0.5214], ["Si", 0.6998, 0.4712, 0.8121], ["O", 0.3342, 0.57, 0.424], ["O", 0.108, 0.1508, 0.897], ["La", 0.7109, 0.2709, 0.9999], ["O", 0.8843, 0.9935, 0.8413], ["O", 0.9596, 0.5494, 0.2349], ["N", 0.4736, 0.0264, 0.9673], ["O", 0.941, 0.2361, 0.6676], ["O", 0.1755, 0.424, 0.3712], ["N", 0.6099, 0.5372, 0.7191], ["O", 0.3931, 0.9221, 0.6408], ["Si", 0.2263, 0.0976, 0.8444], ["Si", 0.4677, 0.4328, 0.1879], ["O", 0.4148, 0.7498, 0.511], ["O", 0.041, 0.8185, 0.5309], ["N", 0.0506, 0.8766, 0.9832], ["O", 0.3885, 0.5748, 0.6519], ["Si", 0.1373, 0.3018, 0.3292], ["O", 0.8366, 0.1795, 0.471], ["O", 0.0404, 0.8856, 0.7417], ["N", 0.2793, 0.8742, 0.0927], ["Si", 0.4892, 0.6162, 0.7429], ["Si", 0.0355, 0.2354, 0.9768], ["O", 0.013, 0.7665, 0.2666], ["O", 0.5685, 0.2232, 0.8974], ["Si", 0.5812, 0.9404, 0.3891], ["O", 0.0934, 0.3538, 0.0086], ["La", 0.4188, 0.7084, 0.0336], ["O", 0.7644, 0.6571, 0.2643], ["O", 0.8645, 0.7861, 0.8771], ["La", 0.07, 0.9236, 0.1764], ["N", 0.6503, 0.9452, 0.824], ["O", 0.822, 0.5065, 0.6041], ["Si", 0.4852, 0.8293, 0.6003], ["N", 0.7563, 0.346, 0.794], ["O", 0.9497, 0.6242, 0.9987], ["N", 0.256, 0.9734, 0.9052], ["O", 0.8138, 0.8264, 0.4118], ["N", 0.9972, 0.0399, 0.5505], ["O", 0.2072, 0.017, 0.398], ["Si", 0.733, 0.1744, 0.3796], ["N", 0.828, 0.8763, 0.6416], ["O", 0.376, 0.11, 0.5239], ["O", 0.6533, 0.0611, 0.3794], ["O", 0.5396, 0.442, 0.3057], ["O", 0.1725, 0.6144, 0.2578], ["Si", 0.774, 0.9697, 0.7521], ["Si", 0.9095, 0.5378, 0.709], ["Si", 0.6649, 0.5332, 0.05], ["Si", 0.4666, 0.1385, 0.8665], ["N", 0.4516, 0.3069, 0.1343], ["O", 0.9191, 0.2563, 0.9014], ["Si", 0.3512, 0.0582, 0.3997], ["Si", 0.7656, 0.7896, 0.2878], ["O", 0.0099, 0.0823, 0.3086], ["Si", 0.6031, 0.9629, 0.9545], ["O", 0.6161, 0.4771, 0.5044], ["Si", 0.8391, 0.6617, 0.9262], ["O", 0.7138, 0.6564, 0.0044], ["O", 0.6474, 0.2762, 0.3985], ["O", 0.3873, 0.1519, 0.3046], ["Si", 0.35, 0.2129, 0.1844], ["Si", 0.8873, 0.1355, 0.5925], ["O", 0.128, 0.2158, 0.4401], ["Si", 0.9782, 0.9054, 0.6177], ["O", 0.9983, 0.64, 0.6692], ["N", 0.6328, 0.8616, 0.2757], ["O", 0.4726, 0.1066, 0.73], ["O", 0.9829, 0.1648, 0.097], ["O", 0.6311, 0.4574, 0.939], ["O", 0.5195, 0.7486, 0.7062], ["O", 0.3329, 0.1832, 0.8832], ["Si", 0.1959, 0.8491, 0.9666], ["O", 0.691, 0.0211, 0.0623], ["O", 0.8157, 0.8579, 0.1656], ["O", 0.8074, 0.1821, 0.2524], ["Si", 0.3367, 0.9975, 0.0289], ["Si", 0.8956, 0.3158, 0.772], ["La", 0.1044, 0.5416, 0.0313], ["O", 0.006, 0.3018, 0.2772], ["O", 0.777, 0.4548, 0.3499], ["O", 0.028, 0.6195, 0.4423], ["Si", 0.0871, 0.0844, 0.4344], ["O", 0.7083, 0.6836, 0.5521], ["N", 0.7607, 0.4628, 0.123], ["N", 0.8169, 0.5701, 0.8197], ["O", 0.2401, 0.0835, 0.7048], ["Si", 0.259, 0.5261, 0.3201]]}, "run_times": ["r²SCAN and HSE06 on the channel's crystal in our DFT code (8 atoms): 8 s on 16 vCPUs (Intel Xeon).", "melt, quench and vibrations of the glass with PET-MAD, 6 runs (111 atoms): 949 to 2,438 s each on 4 vCPUs (AMD EPYC, Intel Xeon).", "r²SCAN relaxation of the glass in our DFT code, 6 runs (111 atoms): 104 to 341 s each on 16 vCPUs (AMD EPYC, Intel Xeon).", "levels of the glass in our DFT code, once with HSE06 and twice with dielectric-dependent PBE0, 6 runs (111 atoms): 205 to 1,278 s each on 16 vCPUs (AMD EPYC, Intel Xeon).", "melt and quench of the insulator on the channel with PET-MAD, 10 runs (287 atoms): 772 to 1,752 s each on 16 vCPUs (AMD EPYC, Intel Xeon).", "r²SCAN relaxation of the stack in our DFT code, 10 runs (383 atoms): 191 to 485 s each on 16 vCPUs (AMD EPYC, Intel Xeon)."]}